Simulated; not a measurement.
{"formula": "MgNiGa4", "space_group": "Cmcm", "property": "plasma frequency and Fermi velocity", "method": {"name": "r²SCAN", "program": "The DFT code and BoltzTraP2 26.3.1", "known_error": "In our tests on 28 metals, its plasma frequencies missed the measured ones by 13% in the median and were mostly too high, most of all in the magnets Fe and FeSn, at 1.7 and 2.6 times the measured."}, "notes": ["BoltzTraP2 interpolated the bands from 1296 irreducible k-points. The sums over the Fermi surface are at 300 K, without spin–orbit coupling. The plasma frequency is Drude's, unscreened. All electrons are taken to have one mean free path λ, which isn't calculated. Correlations that make electrons heavier are left out."], "structure": {"cell": {"a": 3.861, "b": 14.187, "c": 7.03}, "sites": [["Mg", "4c", 0, 0.3698, 0.25], ["Ni", "4c", 0, 0.7332, 0.25], ["Ga", "4a", 0, 0, 0], ["Ga", "4c", 0, 0.5655, 0.25], ["Ga", "8f", 0, 0.1844, 0.053]], "relaxed_in": "r²SCAN", "starting_structure": "a calculated one from the Alexandria database"}, "values": {"plasma_frequency_eV": 5.99, "rms_fermi_velocity_1e5_m_per_s": 8.45, "resistivity_times_mean_free_path_1e-16_ohm_m2": 12.3, "lowest_plasma_frequency_eV": 4.78, "highest_plasma_frequency_eV": 6.93, "resistivity_times_mean_free_path_along_best_axis_1e-16_ohm_m2": 9.91, "resistivity_times_mean_free_path_along_worst_axis_1e-16_ohm_m2": 17.3}, "ground_state": {"method": "r²SCAN", "program": "dft", "energy_above_hull_meV_per_atom": 41, "magnetic_order": "none"}, "notes_on_the_results": {"notes": ["The plasma frequency is 6.93 eV along a, 6.06 along c and 4.78 along b, with a root mean square of 5.99. On their own k-mesh, these sums have 0.31 states per eV and atom at the Fermi level.", "The resistivity times λ is 9.91 × 10⁻¹⁶ Ω m² along a, 11.8 along c and 17.3 along b, with a harmonic mean of 12.3."]}, "run_times": {"this_property": ["r²SCAN single point with band energies, 7 runs (12 atoms, 240 k-points): from 11 s (bands at 81 k-points) to 36 s (bands at 1,296 k-points) on 16 vCPUs (AMD EPYC), summing to 2.3 min.", "BoltzTraP2, band interpolation and Boltzmann transport, 4 runs (12 atoms): from 5 s (7 bands, 81 irreducible k-points) to 18 s (8 bands, 1,296 irreducible k-points) on 4 vCPUs (AMD EPYC), summing to 41 s.", "Together these used 40 vCPU-minutes."]}}